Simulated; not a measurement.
{"material": "Ag(111) on Ca-ended CaSnO₃(010) (orthorhombic perovskite structure)", "family": "metal films on oxides and halides", "design": {"metal": "Ag(111)", "substrate": "CaSnO3(010):Ca"}, "interface": "Ag(111) on Ca-ended CaSnO₃(010) (orthorhombic perovskite structure)", "metal_structure": "fcc", "model": "A clean film on a clean face, at 0 K. It is strained to a common cell with at least six of its atoms to a layer, and never to a smaller one or a multiple of that, even where the two lattices match, so it usually meets the face at many different sites. The work of adhesion is the work to part them, or twice the metal's surface energy if that is less. The contact angle follows from it by the Young–Dupré equation.", "method": "r²SCAN+rVV10 with PAW at 450 eV, in the DFT code. The learned potential PET-MAD searched for the face's reconstruction and the film's placing, and DFT relaxed the lowest that it found, with the ceramic's lower half held and the film's outer layers rigid. There is no dipole correction. Each material's crystal and surface energy, and an insulator's band edges, were calculated once beforehand, and aren't among this design's timed runs.", "check_against_measurements": {"summary": "The work of adhesion was compared with published wetting, mostly read at second hand (Harding 1970, Ogino 1973, Li 1992, Gladkikh 2015, and others). Nearly all is of liquid drops, whose works were divided by 0.78, the median ratio of the liquids' measured tensions to the calculated surface energies. On 46 pairs, changes were 0.73 J/m² off, against 0.84 for predicting none, but changes of substrate alone were no better than predicting none, and Fe, Co and Ni on silica came out about 1 J/m² too low. So the least change is supported only for a change of metal. A single contact angle, fitted to all pairs, does better, at 0.60. Pairs that reacted in the laboratory were left out, though some are allowed here, such as Ti on MgO. The angle was not scored, and the height and the barrier are unchecked. Three pairs that were found later, on Y₂O₃ and BaTiO₃, were missed by 0.4 to 0.6 J/m², and leave those figures nearly as they are. Only 16 of the listed crystals were compared, so the rest are unchecked, as are films of Sb, Bi and compounds.", "properties": {"work of adhesion": {"bar": "missed, with an error in a change of 0.73 J/m² where at most 0.45 was allowed, and 73% of signs right where 80% were needed", "least_change_taken_as_resolved": "0.8 J/m²"}}, "failed": {"a work of adhesion's change between two substrates": "an error in a change of 0.68 J/m², against a bar of 0.45 and 0.60 for predicting no change"}}, "warnings": ["This face's ending names its highest atoms, or an ionic crystal's highest cation, which needn't make up its whole outer plane."], "work_of_adhesion_J_per_m2": 0.75, "work_to_part_J_per_m2": 0.75, "work_to_part_before_sides_relax_J_per_m2": 0.83, "work_to_part_by_PET_MAD_J_per_m2": 0.47, "given_back_as_sides_relax_J_per_m2": {"film": 0.06, "ceramic": 0.02}, "contact_angle_degrees": 113, "metal_surface_energy_J_per_m2": 1.24, "ceramic_surface_energy_mean_of_both_faces_J_per_m2": 1.57, "first_layer_above_highest_ceramic_atom_angstrom": 2.61, "first_layer_to_nearest_ceramic_atom": {"Ag–Ca": {"least_angstrom": 3.04, "mean_angstrom": 3.23, "film_atoms": 13, "film_atoms_near_the_least": 11, "near_means_within_angstrom": 0.35}, "Ag–O": {"least_angstrom": 2.42, "mean_angstrom": 3.12, "film_atoms": 13, "film_atoms_near_the_least": 5, "near_means_within_angstrom": 0.35}, "Ag–Sn": {"least_angstrom": 4.4, "mean_angstrom": 4.84, "film_atoms": 13, "film_atoms_near_the_least": 5, "near_means_within_angstrom": 0.35}}, "in_the_top_angstrom_of_a_cell_of_the_bare_face": "2 O and 2 Ca", "area_angstrom2": 93.5, "film_principal_strains": [0.0481, -0.0457], "angle_as_laid_between_film_shortest_in_plane_bond_and_face_shortest_repeat_degrees": 8.4, "k_mesh": [4, 2, 1], "electron_barrier_with_HSE06_edges_eV": 1.06, "ceramic_HSE06_gap_on_its_mesh_eV": 4.28, "barrier_range_over_the_middle_atoms_eV": 0.15, "barrier_definition": "The bulk's HSE06 conduction edge, lined up on the electrostatic potential at the slab's middle atoms, less the slab's r²SCAN+rVV10 Fermi level. The range is the span of those atoms' line-ups. That span is between single sites of a thin, relaxed slab, and isn't the mean's error. In 173 test designs the innermost atoms alone moved the mean by at most about 0.25 eV.", "bulk_HSE06_and_r2SCAN_edges_seconds_on_16_CPUs": 194, "crystals": ["CaSnO₃ is indexed in Pnma, with a = 5.670 Å, b = 7.870 Å, c = 5.498 Å, as DFT relaxed it. It started from the Crystallography Open Database's entry 9015404, which PET-MAD relaxed first."], "structure_relaxed_by_PET_MAD": {"cell_angstrom": [[5.498, 5.67, 0.0], [-10.995, 5.67, 0.0], [0.0, 0.0, 34.968]], "elements": ["Ca", "Ca", "Ca", "Ca", "Ca", "Ca", "O", "O", "O", "O", "O", "O", "O", "O", "O", "O", "O", "O", "Sn", "Sn", "Sn", "Sn", "Sn", "Sn", "O", "O", "O", "O", "O", "O", "Ca", "Ca", "Ca", "Ca", "Ca", "Ca", "O", "O", "O", "O", "O", "O", "O", "O", "O", "O", "O", "O", "Sn", "Sn", "Sn", "Sn", "Sn", "Sn", "O", "O", "O", "O", "O", "O", "Ca", "Ca", "Ca", "Ca", "Ca", "Ca", "O", "O", "O", "O", "O", "O", "O", "O", "O", "O", "O", "O", "Sn", "Sn", "Sn", "Sn", "Sn", "Sn", "O", "O", "O", "O", "O", "O", "Ca", "Ca", "Ca", "Ca", "Ca", "Ca", "O", "O", "O", "O", "O", "O", "O", "O", "O", "O", "O", "O", "Sn", "Sn", "Sn", "Sn", "Sn", "Sn", "O", "O", "O", "O", "O", "O", "Ag", "Ag", "Ag", "Ag", "Ag", "Ag", "Ag", "Ag", "Ag", "Ag", "Ag", "Ag", "Ag", "Ag", "Ag", "Ag", "Ag", "Ag", "Ag", "Ag", "Ag", "Ag", "Ag", "Ag", "Ag", "Ag", "Ag", "Ag", "Ag", "Ag", "Ag", "Ag", "Ag", "Ag", "Ag", "Ag", "Ag", "Ag", "Ag", "Ag", "Ag", "Ag", "Ag", "Ag", "Ag", "Ag", "Ag", "Ag", "Ag", "Ag", "Ag", "Ag"], "positions_angstrom": [[-2.66, 5.342, 19.541], [-8.187, 5.342, 19.534], [2.766, 5.299, 19.532], [-0.033, 8.2, 19.508], [-5.56, 8.178, 19.538], [-0.09, 2.463, 19.562], [-2.262, 3.068, 19.735], [-2.219, 8.755, 19.731], [-7.766, 8.684, 19.74], [4.96, 5.849, 19.738], [-0.472, 5.934, 19.739], [-6.0, 5.905, 19.728], [1.691, 6.802, 18.152], [-3.815, 6.812, 18.184], [-9.34, 6.791, 18.178], [-4.414, 3.985, 18.15], [-4.42, 9.634, 18.173], [1.061, 3.959, 18.195], [-2.746, 2.838, 17.749], [-2.748, 8.506, 17.749], [2.722, 2.812, 17.747], [-5.485, 5.677, 17.742], [-5.509, 11.32, 17.755], [0.015, 5.673, 17.751], [-1.696, 4.589, 17.345], [-7.197, 4.583, 17.335], [3.777, 4.557, 17.345], [-1.042, 1.738, 17.348], [-1.038, 7.42, 17.334], [-6.548, 7.412, 17.342], [2.814, 5.972, 15.736], [-2.676, 5.974, 15.731], [-8.194, 5.959, 15.724], [-0.073, 3.134, 15.734], [-5.556, 3.143, 15.726], [-5.564, 8.799, 15.729], [-3.294, 2.626, 15.768], [-3.302, 8.291, 15.769], [2.18, 2.606, 15.768], [-4.937, 5.468, 15.764], [-10.454, 5.447, 15.772], [0.559, 5.449, 15.77], [-1.089, 1.683, 14.218], [-1.087, 7.354, 14.219], [-6.591, 7.353, 14.218], [-1.658, 4.52, 14.218], [-7.154, 4.518, 14.217], [3.833, 4.516, 14.22], [-5.501, 5.667, 13.773], [-11.003, 5.662, 13.776], [-0.002, 5.664, 13.776], [-2.744, 2.829, 13.773], [-2.744, 8.498, 13.774], [2.749, 2.827, 13.775], [-4.422, 3.958, 13.377], [-4.422, 9.626, 13.378], [1.075, 3.956, 13.374], [1.674, 6.792, 13.377], [-3.825, 6.794, 13.371], [-9.323, 6.787, 13.377], [-2.827, 5.364, 11.799], [-8.324, 5.364, 11.799], [2.671, 5.364, 11.799], [0.078, 8.199, 11.799], [-5.42, 8.199, 11.799], [0.078, 2.528, 11.799], [-2.176, 3.053, 11.799], [-2.176, 8.724, 11.799], [-7.674, 8.724, 11.799], [4.925, 5.888, 11.799], [-0.573, 5.888, 11.799], [-6.07, 5.888, 11.799], [1.653, 6.813, 10.271], [-3.844, 6.813, 10.271], [-9.342, 6.813, 10.271], [-4.403, 3.978, 10.271], [-4.403, 9.648, 10.271], [1.094, 3.978, 10.271], [-2.749, 2.826, 9.84], [-2.749, 8.496, 9.84], [-8.247, 8.496, 9.84], [-5.498, 5.661, 9.84], [-5.498, 11.331, 9.84], [-0.001, 5.661, 9.84], [-1.65, 4.507, 9.361], [-7.147, 4.507, 9.361], [3.848, 4.507, 9.361], [-1.101, 1.672, 9.36], [-1.101, 7.342, 9.36], [-6.598, 7.342, 9.36], [2.863, 5.959, 7.794], [-2.634, 5.959, 7.794], [-8.132, 5.959, 7.794], [-0.117, 3.124, 7.794], [-5.614, 3.124, 7.794], [-5.614, 8.794, 7.794], [-3.335, 2.62, 7.878], [-3.335, 8.29, 7.878], [2.163, 2.62, 7.878], [-4.914, 5.455, 7.878], [-10.412, 5.455, 7.878], [0.584, 5.455, 7.878], [-1.174, 1.606, 6.255], [-1.174, 7.276, 6.255], [-6.672, 7.276, 6.255], [-1.578, 4.441, 6.255], [-7.075, 4.441, 6.255], [3.92, 4.441, 6.255], [-5.401, 5.699, 5.933], [-10.898, 5.699, 5.933], [0.097, 5.699, 5.933], [-2.848, 2.864, 5.933], [-2.848, 8.534, 5.933], [2.649, 2.864, 5.933], [-4.482, 3.944, 5.5], [-4.482, 9.614, 5.5], [1.015, 3.944, 5.5], [1.73, 6.779, 5.5], [-3.767, 6.779, 5.5], [-9.265, 6.779, 5.5], [-1.497, 4.041, 22.353], [2.756, 7.149, 22.31], [1.53, 4.544, 22.47], [-3.203, 6.243, 22.494], [-4.447, 3.63, 22.416], [-0.23, 6.626, 22.229], [-6.069, 5.851, 22.125], [-1.95, 8.84, 22.143], [-7.791, 8.077, 22.083], [-9.029, 5.429, 22.504], [-4.806, 8.491, 22.513], [-10.676, 7.632, 22.558], [-6.393, 10.738, 22.192], [-0.135, 5.021, 24.737], [-1.394, 2.418, 24.766], [2.894, 5.513, 24.72], [-1.766, 7.238, 24.696], [-3.081, 4.584, 24.784], [1.122, 7.622, 24.714], [-4.794, 6.771, 24.776], [-6.07, 4.174, 24.649], [-6.476, 8.996, 24.679], [-7.648, 6.415, 24.676], [-3.438, 9.407, 24.791], [-9.351, 8.554, 24.803], [-10.682, 5.892, 24.794], [1.26, 5.959, 27.115], [-0.009, 3.342, 27.115], [-1.278, 0.725, 27.115], [-0.432, 8.14, 27.115], [-1.7, 5.523, 27.115], [-2.969, 2.906, 27.115], [-3.392, 7.704, 27.115], [-4.661, 5.087, 27.115], [-5.084, 9.885, 27.115], [-6.352, 7.268, 27.115], [-7.621, 4.65, 27.115], [-8.044, 9.448, 27.115], [-9.312, 6.831, 27.115], [-1.56, 3.924, 29.468], [2.669, 6.977, 29.468], [1.401, 4.36, 29.468], [-3.251, 6.104, 29.468], [-4.52, 3.487, 29.468], [-0.291, 6.541, 29.468], [-6.211, 5.668, 29.468], [-1.982, 8.722, 29.468], [-7.903, 7.849, 29.468], [-9.172, 5.232, 29.468], [-4.943, 8.285, 29.468], [-10.863, 7.413, 29.468], [-6.634, 10.466, 29.468]]}, "structure_relaxed_by_DFT": {"cell_angstrom": [[5.498, 5.67, 0.0], [-10.995, 5.67, 0.0], [0.0, 0.0, 34.968]], "elements": ["Ca", "Ca", "Ca", "Ca", "Ca", "Ca", "O", "O", "O", "O", "O", "O", "O", "O", "O", "O", "O", "O", "Sn", "Sn", "Sn", "Sn", "Sn", "Sn", "O", "O", "O", "O", "O", "O", "Ca", "Ca", "Ca", "Ca", "Ca", "Ca", "O", "O", "O", "O", "O", "O", "O", "O", "O", "O", "O", "O", "Sn", "Sn", "Sn", "Sn", "Sn", "Sn", "O", "O", "O", "O", "O", "O", "Ca", "Ca", "Ca", "Ca", "Ca", "Ca", "O", "O", "O", "O", "O", "O", "O", "O", "O", "O", "O", "O", "Sn", "Sn", "Sn", "Sn", "Sn", "Sn", "O", "O", "O", "O", "O", "O", "Ca", "Ca", "Ca", "Ca", "Ca", "Ca", "O", "O", "O", "O", "O", "O", "O", "O", "O", "O", "O", "O", "Sn", "Sn", "Sn", "Sn", "Sn", "Sn", "O", "O", "O", "O", "O", "O", "Ag", "Ag", "Ag", "Ag", "Ag", "Ag", "Ag", "Ag", "Ag", "Ag", "Ag", "Ag", "Ag", "Ag", "Ag", "Ag", "Ag", "Ag", "Ag", "Ag", "Ag", "Ag", "Ag", "Ag", "Ag", "Ag", "Ag", "Ag", "Ag", "Ag", "Ag", "Ag", "Ag", "Ag", "Ag", "Ag", "Ag", "Ag", "Ag", "Ag", "Ag", "Ag", "Ag", "Ag", "Ag", "Ag", "Ag", "Ag", "Ag", "Ag", "Ag", "Ag"], "positions_angstrom": [[-2.657, 5.334, 19.524], [-8.18, 5.328, 19.508], [2.772, 5.302, 19.511], [-0.033, 8.18, 19.49], [-5.564, 8.168, 19.51], [-0.089, 2.465, 19.53], [-2.254, 3.07, 19.687], [-2.205, 8.752, 19.688], [-7.754, 8.698, 19.7], [4.952, 5.861, 19.693], [-0.48, 5.926, 19.69], [-6.006, 5.906, 19.69], [1.699, 6.786, 18.11], [-3.808, 6.795, 18.148], [-9.329, 6.778, 18.143], [-4.429, 3.961, 18.11], [-4.425, 9.62, 18.14], [1.057, 3.946, 18.15], [-2.745, 2.832, 17.724], [-2.744, 8.498, 17.73], [2.728, 2.809, 17.729], [-5.485, 5.667, 17.724], [-5.506, 11.316, 17.736], [0.012, 5.665, 17.726], [-1.686, 4.568, 17.291], [-7.187, 4.566, 17.292], [3.793, 4.539, 17.297], [-1.052, 1.719, 17.293], [-1.049, 7.4, 17.284], [-6.556, 7.392, 17.298], [2.824, 5.982, 15.736], [-2.67, 5.983, 15.726], [-8.184, 5.969, 15.724], [-0.075, 3.142, 15.728], [-5.562, 3.151, 15.725], [-5.572, 8.808, 15.73], [-3.306, 2.621, 15.743], [-3.312, 8.288, 15.748], [2.176, 2.603, 15.747], [-4.928, 5.462, 15.743], [-10.442, 5.442, 15.751], [0.57, 5.445, 15.745], [-1.083, 1.695, 14.196], [-1.082, 7.366, 14.198], [-6.584, 7.366, 14.197], [-1.664, 4.532, 14.195], [-7.16, 4.53, 14.198], [3.828, 4.529, 14.199], [-5.497, 5.672, 13.771], [-10.998, 5.667, 13.774], [0.002, 5.669, 13.772], [-2.747, 2.835, 13.77], [-2.747, 8.505, 13.773], [2.747, 2.832, 13.773], [-4.417, 3.969, 13.351], [-4.417, 9.638, 13.351], [1.08, 3.966, 13.349], [1.668, 6.804, 13.349], [-3.829, 6.805, 13.348], [-9.327, 6.799, 13.353], [-2.827, 5.364, 11.799], [-8.324, 5.364, 11.799], [2.671, 5.364, 11.799], [0.078, 8.199, 11.799], [-5.42, 8.199, 11.799], [0.078, 2.528, 11.799], [-2.176, 3.053, 11.799], [-2.176, 8.724, 11.799], [-7.674, 8.724, 11.799], [4.925, 5.888, 11.799], [-0.573, 5.888, 11.799], [-6.07, 5.888, 11.799], [1.653, 6.813, 10.271], [-3.844, 6.813, 10.271], [-9.342, 6.813, 10.271], [-4.403, 3.978, 10.271], [-4.403, 9.648, 10.271], [1.094, 3.978, 10.271], [-2.749, 2.826, 9.84], [-2.749, 8.496, 9.84], [-8.247, 8.496, 9.84], [-5.498, 5.661, 9.84], [-5.498, 11.331, 9.84], [-0.001, 5.661, 9.84], [-1.65, 4.507, 9.361], [-7.147, 4.507, 9.361], [3.848, 4.507, 9.361], [-1.101, 1.672, 9.36], [-1.101, 7.342, 9.36], [-6.598, 7.342, 9.36], [2.863, 5.959, 7.794], [-2.634, 5.959, 7.794], [-8.132, 5.959, 7.794], [-0.117, 3.124, 7.794], [-5.614, 3.124, 7.794], [-5.614, 8.794, 7.794], [-3.335, 2.62, 7.878], [-3.335, 8.29, 7.878], [2.163, 2.62, 7.878], [-4.914, 5.455, 7.878], [-10.412, 5.455, 7.878], [0.584, 5.455, 7.878], [-1.174, 1.606, 6.255], [-1.174, 7.276, 6.255], [-6.672, 7.276, 6.255], [-1.578, 4.441, 6.255], [-7.075, 4.441, 6.255], [3.92, 4.441, 6.255], [-5.401, 5.699, 5.933], [-10.898, 5.699, 5.933], [0.097, 5.699, 5.933], [-2.848, 2.864, 5.933], [-2.848, 8.534, 5.933], [2.649, 2.864, 5.933], [-4.482, 3.944, 5.5], [-4.482, 9.614, 5.5], [1.015, 3.944, 5.5], [1.73, 6.779, 5.5], [-3.767, 6.779, 5.5], [-9.265, 6.779, 5.5], [-1.475, 4.045, 22.328], [2.769, 7.139, 22.298], [1.528, 4.53, 22.401], [-3.175, 6.248, 22.449], [-4.416, 3.633, 22.363], [-0.208, 6.634, 22.231], [-6.056, 5.846, 22.112], [-1.92, 8.846, 22.145], [-7.782, 8.06, 22.077], [-9.027, 5.421, 22.46], [-4.79, 8.484, 22.463], [-10.683, 7.616, 22.498], [-6.407, 10.713, 22.183], [-0.111, 5.008, 24.673], [-1.381, 2.399, 24.692], [2.896, 5.488, 24.647], [-1.757, 7.217, 24.645], [-3.067, 4.57, 24.704], [1.141, 7.618, 24.65], [-4.785, 6.751, 24.695], [-6.054, 4.157, 24.589], [-6.467, 8.972, 24.616], [-7.642, 6.388, 24.618], [-3.428, 9.386, 24.713], [-9.34, 8.531, 24.714], [-10.674, 5.872, 24.716], [1.246, 5.967, 27.001], [-0.022, 3.35, 27.001], [-1.291, 0.733, 27.001], [-0.445, 8.148, 27.001], [-1.714, 5.531, 27.001], [-2.982, 2.914, 27.001], [-3.405, 7.712, 27.001], [-4.674, 5.095, 27.001], [-5.097, 9.893, 27.001], [-6.366, 7.276, 27.001], [-7.634, 4.659, 27.001], [-8.057, 9.457, 27.001], [-9.326, 6.84, 27.001], [-1.573, 3.932, 29.354], [2.656, 6.985, 29.354], [1.387, 4.368, 29.354], [-3.264, 6.113, 29.354], [-4.533, 3.496, 29.354], [-0.304, 6.549, 29.354], [-6.225, 5.677, 29.354], [-1.996, 8.73, 29.354], [-7.916, 7.858, 29.354], [-9.185, 5.24, 29.354], [-4.956, 8.294, 29.354], [-10.876, 7.421, 29.354], [-6.648, 10.475, 29.354]]}, "run_times": ["search of a film's placings with PET-MAD (172 atoms): 143 s on 16 vCPUs (AMD EPYC).", "r²SCAN+rVV10 relaxation of a slab, 5 runs (52 to 172 atoms): 67 to 730 s each on 16 vCPUs (AMD EPYC, Intel Xeon).", "r²SCAN+rVV10 levels of a slab (172 atoms): 184 s on 16 vCPUs (AMD EPYC)."]}